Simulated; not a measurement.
{"formula": "Li3Cu3MnO8", "space_group": "R-3m", "property": "relaxed structure and formation energy", "method": {"name": "r²SCAN", "program": "dft", "known_error": "On oxides and halides in our tests, it missed measured formation enthalpies by 0.07 eV per atom and volumes by 1% on average. Its competing phases and elements may have used any of our builds. Put on one zero, their energies agreed within 0.13 meV per atom in nine of ten, but about one magnetic run in fifty ended in another state."}, "notes": ["A learned potential took the relaxation's first steps, and DFT finished it. No distortion of lower symmetry was looked for, except any that an order of spins or orbitals brings, so the crystal may be unstable against one.", "The hull is built from a list of measured and predicted phases of these elements, in the same method. Most of those were relaxed by a learned potential and then loosely by DFT, which in a few left the potential's cell as it was.", "In our tests the cohesive energies of 22 transition metals missed by 0.4 eV per atom on average, and a compound carries its elements' errors in proportion.", "A label such as O1 counts that element's sites, in the structure's order.", "Our list of phases has no other structure of this formula, so none was compared.", "The relaxed crystal is itself among the listed phases, one from the Materials Project.", "Its gap is called direct or indirect in the zone of the magnetic cell, which is twice as large as the crystal's primitive cell and folds its bands.", "r²SCAN can choose the wrong magnetic order, or give one to a crystal that really has none."], "caution": "Some of these results are doubtful; see the notes after them.", "values": {"formation_energy_eV_per_atom": -1.413, "energy_above_hull_meV_per_atom": 39, "cohesive_energy_eV_per_atom": 4.24, "band_gap_eV": 0.96, "gap_is_direct": false, "least_direct_gap_eV": 1.0, "density_g_per_cm3": 4.77, "volume_Å3_per_atom": 9.15, "magnetic_order": "antiferromagnetic", "kind_of_order_is_decided_in_this_method": true, "net_moment_μB_per_formula_unit": 0.0, "dimensions_of_bonding": 3, "is_polar": false, "nearest_neighbours_Å": {"Mn–O": 1.88, "Cu–O": 1.98, "Li–O": 2.11}, "neighbours": {"Li": "6 O (4 at 2.11 and 2 at 2.12 Å) [LiO₆ octahedron, angles 80 to 100°]", "Cu": "6 O (2 at 1.98 and 4 at 2.00 Å) [CuO₆ octahedron, angles 81 to 99°]", "Mn": "6 O at 1.88 Å [MnO₆ octahedron]", "O1": "3 Cu at 1.98 Å and 3 Li at 2.12 Å", "O2": "1 Mn at 1.88 Å, 2 Cu at 2.00 Å and 2 Li at 2.11 Å"}, "shortest_distances_of_other_pairs_Å": {"Li–Li": 2.88, "Cu–Cu": 2.88, "Cu–Mn": 2.88, "Li–Cu": 2.91, "Li–Mn": 2.91}, "lowest_mixture_of_other_formulas": [{"formula": "Li2MnO3", "space_group": "C2/m", "share_of_atoms": 0.4, "formation_energy_eV_per_atom": -2.255, "structure_is_from": "the Materials Project"}, {"formula": "Cu3O4", "space_group": "P2_1/c", "share_of_atoms": 0.311, "formation_energy_eV_per_atom": -0.668, "structure_is_by_analogy": true}, {"formula": "LiCuO2", "space_group": "P2_1/c", "share_of_atoms": 0.267, "formation_energy_eV_per_atom": -1.28, "structure_is_from": "OQMD"}, {"formula": "O2", "space_group": "C2/m", "share_of_atoms": 0.022, "formation_energy_eV_per_atom": -0.028, "structure_is_from": "the Materials Project"}], "energy_above_that_mixture_meV_per_atom": 39}, "structure": {"cell": {"a": 5.76, "c": 14.331}, "sites": [["Li", "9d", 0.5, 0, 0.5], ["Cu", "9e", 0.5, 0, 0], ["Mn", "3a", 0, 0, 0], ["O", "6c", 0, 0, 0.2584], ["O", "18h", 0.1577, 0.8423, 0.0723]], "relaxed_in": "r²SCAN", "before_relaxation": {"source": "a calculated one from the Alexandria database", "space_group": "R-3m", "cell": {"a": 5.854, "c": 14.63}, "sites": [["Li", "9d", 0.5, 0, 0.5], ["Cu", "9e", 0.5, 0, 0], ["Mn", "3a", 0, 0, 0], ["O", "6c", 0, 0, 0.2588], ["O", "18h", 0.1578, 0.8422, 0.073]]}}, "notes_on_the_results": {"notes": ["Through its 6 O, Li shares edges with 4 Li, 4 Cu and 2 Mn, and corners with 6 Cu. Through its 6 O, Cu shares edges with 4 Li, 4 Cu and 2 Mn, and corners with 6 Li. Through its 6 O, Mn shares edges with 6 Li and 6 Cu.", "The formation energy is relative to bcc Li, fcc Cu, antiferromagnetic δ-Mn (lower in r²SCAN than its usual form) and O₂ molecules.", "Without a U, the gap in r²SCAN of a compound with moments on an open d shell can be several times too narrow."]}, "run_times": {"relaxation_and_ground_state": ["The learned potential PET-OMat, first guess at the structure, which DFT may not use (15 atoms): 11 s on 4 vCPUs (AMD EPYC).", "r²SCAN single point, 10 runs: from 12 s (15 atoms, 108 k-points, light settings) to 27 s (15 atoms, 108 k-points, spin-polarised, light settings) on 4 vCPUs (Intel Xeon), summing to 3.2 min.", "r²SCAN single point, 7 runs (spin-polarised): from 5 s (15 atoms, 400 k-points) to 18 s (30 atoms, 64 k-points, light settings) on 16 vCPUs, summing to 72 s.", "r²SCAN relaxation, 4 runs (spin-polarised): from 11 s (15 atoms, 5×5×5 k-mesh, 7 steps) to 28 s (30 atoms, 32 k-points, 6 steps) on 16 vCPUs (Intel Xeon), summing to 63 s.", "r²SCAN single point with band energies, 2 runs (30 atoms, 200 k-points, spin-polarised): 34 s (bands at 68 k-points) and 35 s (bands at 27 k-points) on 16 vCPUs (Intel Xeon).", "Together these used 68 vCPU-minutes."]}}